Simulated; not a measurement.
{"formula": "Be2Si2As3P", "space_group": "C2", "property": "self-trapping of a carrier as a small polaron", "of": {"carrier": "electron"}, "method": {"name": "r²SCAN supercell at one k-point, searched from several distortions in PBEsol, with the carrier's self-interaction avoided by taking its energy from an orbital of the distorted, neutral cell and its forces from a run with a twentieth of it", "program": "VASP 6.6.1, with our DFT code for the permittivities", "known_error": "In 34 cases in oxides and halides, of which only three were free holes, it agreed with measurement on whether a carrier traps itself."}, "notes": ["A starting distortion around a single atom was calculated for Si and Be, and for no other element.", "Only a few of the crystal's bonds and sites were distorted, so a trap elsewhere isn't ruled out.", "The remaining notes are on the crystal's structure and ground state.", "The gap in r²SCAN is typically 20 to 30% too narrow, by our tests."], "structure": {"cell": {"a": 11.766, "b": 5.283, "c": 5.275, "beta": 116.52}, "sites": [["Be", "4c", 0.1219, 0, 0.8638], ["Si", "4c", 0.1232, 0.5138, 0.379], ["As", "2a", 0, 0.2419, 0], ["As", "4c", 0.25, 0.2577, 0.7682], ["P", "2b", 0, 0.7697, 0.5]], "relaxed_in": "r²SCAN", "starting_structure": "a calculated one from the Open Quantum Materials Database"}, "values": {"trapping_energy_eV": 0.0}, "ground_state": {"method": "r²SCAN", "program": "our DFT code", "energy_above_hull_meV_per_atom": 4, "magnetic_order": "none"}, "notes_on_the_results": {"notes": ["The supercell has 48 atoms, and its images lie 9.9 Å apart. In that cell, at one mean-value k-point, away from Γ, VASP relaxed three starting distortions with PBEsol, in which none bound the electron, and then the likeliest of them with r²SCAN. In r²SCAN, at that k-point, the undistorted cell's lowest empty orbital is 42% on As, 30% on Si, 22% on Be and 7% on P, counting only what lies within spheres about the atoms, which would miss much of it if it is s-like.", "No self-trapped electron was found. From the likeliest starting structure it spread too far to count as localised in both functionals, even when the forces that it exerts on the atoms were artificially increased. So the trapping energy is given as 0. A large polaron, wider than the cell, isn't ruled out."]}, "run_times": {"this_property": ["Our DFT code, r²SCAN single point (8 atoms, 60 k-points): 9 s on 4 vCPUs (AMD EPYC).", "Our DFT code, r²SCAN DFPT Γ-point phonons, permittivity and Born charges with their ground state (8 atoms, 147 k-points, 9×9×9 k-mesh for the density and further k-points of its own for the field's response): 96 s on 16 vCPUs (AMD EPYC)."]}}